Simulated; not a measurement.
{"formula": "Ta3Fe", "space_group": "P4/mmm", "property": "Bader charges", "method": {"name": "r²SCAN, with Bader's analysis of the density", "program": "our DFT code", "known_error": "In our tests on over 100 crystals, our DFT code's and VASP's mean charges of an element differed by 0.01 e in the median, and by about 0.3 e at most, in perchlorates, where our DFT code's match a calculation with all the electrons."}, "notes": ["Sites are numbered by element in the order of the structure's list, and are given only where an element's atoms differ by 0.05 e or more.", "A Bader charge is not an oxidation state: in a salt it's usually smaller, and in an alloy it also counts how the atoms share the space.", "Our own script averages the atoms' charges, and gives any maximum of the density on a bond between two like atoms of a non-metal or metalloid to those atoms.", "Electrons between the atoms, as in an electride, count as an atom's unless the density has a maximum there.", "The values leave out spin–orbit coupling.", "The remaining notes are on the crystal's structure and ground state.", "r²SCAN puts the magnetic metals Cr, Fe and Co too low in energy beside many of their compounds, so one that has been made can seem unstable, most of all where that element is among its competing phases.", "r²SCAN can give a metal moments that are too large, or that the real one lacks, and can choose the wrong order."], "caution": "The crystal's structure or ground state is in some doubt; see the notes after the results.", "values": {"mean_charges_e": {"Ta": 0.26, "Fe": -0.77}, "charges_of_unlike_sites_e": {"Ta1": 0.04, "Ta2": 0.37}, "mean_basin_volumes_Å3": {"Ta": 16.8, "Fe": 14.8}}, "structure": {"cell": {"a": 3.167, "c": 6.493}, "sites": [["Ta", "1a", 0, 0, 0], ["Ta", "2h", 0.5, 0.5, 0.268], ["Fe", "1b", 0, 0, 0.5]], "relaxed_in": "r²SCAN", "starting_structure": "a calculated one from the Alexandria database"}, "ground_state": {"method": "r²SCAN", "program": "our DFT code", "energy_above_hull_meV_per_atom": 44, "magnetic_order": "antiferromagnetic"}, "notes_on_the_results": {"notes": ["The remaining notes are on the crystal's structure and ground state.", "Learned potentials relaxed some other structures of this formula and put them higher, and DFT didn't calculate them, so one may still be lower."]}, "run_times": {"this_property": ["Our DFT code, r²SCAN single point with Bader charges (8 atoms, 1,734 k-points, spin-polarised): 31 s on 16 vCPUs (AMD EPYC)."]}}